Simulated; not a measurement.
{"formula": "La6Si2ON", "space_group": "Fm-3m", "property": "orbital make-up of the electronic states", "method": {"name": "r²SCAN, with Löwdin's projections of the states", "program": "our DFT code", "known_error": "In our tests on 61 crystals, our DFT code and VASP agreed within 0.05 eV on a centre and 1 point on a share nine times in ten, but another choice of orbitals often changes a share by 10 to 60% of itself, and typically moves a centre by 0.1 eV, or by 0.3 for an early metal's d and 0.7 for a metal's p."}, "notes": ["Our DFT code projects the states on free atoms' orbitals, made orthogonal by Löwdin's method, and our own script averages over energy, so counts and shares are approximate.", "A shell's centre is the mean energy of the middle 80% of its filled states, over all its element's atoms, and its marks are the means around their 10% and 90% points. Its count includes its share of the bonds, so a formally empty shell has one too.", "What a shell has below the lowest energy that is counted, as in the 2s bands of N, O and F, is left out, so its count can be short.", "Energies are from the Fermi level, and states are counted down to −12 eV. A shell may have gaps between its marks, so its centre is a mean and needn't be a level. Weight in a distant band can pull a mark far out, and the centre too.", "Densities of states are of both spins, and are converged to about 5%, except beside narrow peaks and in dips. Those at the Fermi level are averaged over about 0.1 eV, so beside a steep edge they take in its tail.", "The rest of the states lies in shells that aren't named, such as most elements' outer s, or in no orbital, as between the atoms. Most metals' empty p shells aren't projected on, so their neighbours' counts and shares take in part of that weight.", "The d shell of La is wide enough to take in part of the neighbours' states, so its weight in the filled states and at the Fermi level can be too high.", "The f shell of La is empty in the free atom, so its count is mixed in from other states, and its weight in the filled states and at the Fermi level depends much on the projection."], "values": {"filled_shells": {"La 5d": {"electrons_per_atom": 1.9, "centre_eV": -2.07, "lower_mark_eV": -5.9, "upper_mark_eV": -0.3}, "La 4f": {"electrons_per_atom": 0.2, "centre_eV": -2.1, "lower_mark_eV": -5.1, "upper_mark_eV": -0.1}, "Si 3p": {"electrons_per_atom": 3.0, "centre_eV": -2.0, "lower_mark_eV": -2.7, "upper_mark_eV": -1.2}, "O 2p": {"electrons_per_atom": 4.6, "centre_eV": -5.62, "lower_mark_eV": -6.0, "upper_mark_eV": -4.0}, "N 2p": {"electrons_per_atom": 3.8, "centre_eV": -3.43, "lower_mark_eV": -4.6, "upper_mark_eV": -3.1}}, "states_at_the_fermi_level_per_eV_per_atom": 0.71, "mean_states_per_eV_per_atom_in_ranges_from_the_fermi_level": {"−1.5 to 0 eV": 0.39, "−0.3 to 0 eV": 0.57, "0 to 0.3 eV": 0.85, "0 to 1.5 eV": 1.1}, "shares_at_the_fermi_level_percent": {"La 5d": 73, "La 4f": 13, "Si 3p": 8, "N 2p": 1, "O 2p": 1, "the rest": 5}, "states_at_the_fermi_level_per_eV_per_atom_of_its_element": {"La 5d": 0.86, "La 4f": 0.16, "Si 3p": 0.28, "O 2p": 0.043, "N 2p": 0.058}}, "structure": {"cell": {"a": 9.969}, "sites": [["La", "24e", 0.2516, 0, 0], ["Si", "8c", 0.25, 0.25, 0.25], ["O", "4a", 0, 0, 0], ["N", "4b", 0.5, 0.5, 0.5]], "relaxed_in": "r²SCAN", "starting_structure": "a calculated one from the Alexandria database"}, "ground_state": {"method": "r²SCAN", "program": "our DFT code", "energy_above_hull_meV_per_atom": 85, "magnetic_order": "none"}, "notes_on_the_results": {"notes": ["Within 1.5 eV of the Fermi level the density of states, per eV and atom and averaged over about 0.1 eV, is highest (1.44) at +0.95 eV. Within 1.5 eV of the Fermi level it is lowest (0.21) at −1.20 eV."]}, "run_times": {"this_property": ["Our DFT code, r²SCAN single point with density of states (10 atoms, 6×6×6 k-mesh, 12×12×12 k-mesh for the density of states): 39 s on 4 vCPUs (Intel Xeon)."]}}